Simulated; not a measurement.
{"formula": "BaO2", "space_group": "I4/mmm", "property": "elastic stiffness", "method": {"name": "r²SCAN, from the stresses under strains of about 1% with the atoms relaxed, at 0 K", "program": "dft", "known_error": "In our tests of r²SCAN on semiconductors and insulators without moments, the bulk modulus was typically 6% from the measured one (167 crystals), and the shear modulus 4%, mostly too high (57)."}, "notes": ["The constants are the independent ones, in Voigt's notation, with x along a and y in the plane of a and b.", "The first three moduli are a polycrystal's, as Hill's means of Reuss's and Voigt's bounds, and they give the sound speeds and the Debye temperature. The hydrostatic bulk modulus is a single crystal's, in the limit of zero pressure. The minimum conductivity is Cahill's estimate of what vibrations alone would carry in the same solid fully disordered, at high temperature, and isn't the crystal's.", "An elastically stable crystal can still have unstable vibrations.", "The remaining notes are on the crystal's structure and ground state.", "The gap in r²SCAN is typically 20 to 30% too narrow, by our tests."], "caution": "The crystal's structure or ground state is in some doubt; see the notes after the results.", "structure": {"cell": {"a": 3.81, "c": 6.858}, "sites": [["Ba", "2a", 0, 0, 0], ["O", "4e", 0, 0, 0.3921]], "relaxed_in": "r²SCAN", "starting_structure": "a measured one from the Crystallography Open Database"}, "values": {"bulk_modulus_GPa": 77.4, "shear_modulus_GPa": 39.9, "young_modulus_GPa": 102, "poisson_ratio": 0.28, "elastically_stable": true, "elastic_constants_GPa": {"C11": 138, "C12": 69.5, "C13": 35.6, "C33": 142, "C44": 31.1, "C66": 51.9}, "density_g_per_cm3": 5.65, "hydrostatic_bulk_modulus_GPa": 77.1, "bulk_modulus_bounds_GPa": [77.1, 77.7], "shear_modulus_bounds_GPa": [38.4, 41.3], "universal_anisotropy_index": 0.38, "bulk_over_shear_modulus": 1.94, "young_moduli_along_x_y_z_GPa": [101, 101, 130], "linear_compressibilities_along_x_y_z_per_TPa": [3.95, 3.95, 5.07], "longitudinal_sound_speed_km_per_s": 4.81, "transverse_sound_speed_km_per_s": 2.66, "mean_sound_speed_km_per_s": 2.96, "debye_temperature_K": 346, "minimum_lattice_thermal_conductivity_W_per_m_K": 0.87}, "measured": ["Measured: bulk modulus 105 GPa.", "Measured: density 5.43 g/cm³ (tetragonal)."], "ground_state": {"method": "r²SCAN", "program": "dft", "energy_above_hull_meV_per_atom": 0, "magnetic_order": "none"}, "notes_on_the_results": {"notes": ["The remaining notes are on the crystal's structure and ground state.", "Learned potentials relaxed some other structures of this formula and put them higher, and DFT didn't calculate them, so one may still be lower."]}, "run_times": {"this_property": ["r²SCAN relaxation in a fixed cell for the elastic constants, 4 runs (3 atoms, 432 k-points): from 7 s (4 steps) to 16 s (5 steps) on 4 vCPUs (AMD EPYC), summing to 49 s."]}}